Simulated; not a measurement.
{"formula": "K3TlTh2S6", "space_group": "C2/m", "property": "orbital make-up of the electronic states", "method": {"name": "r²SCAN+rVV10, with Löwdin's projections of the states", "program": "our DFT code", "known_error": "In our tests on 61 crystals, our DFT code and VASP agreed within 0.05 eV on a centre and 1 point on a share nine times in ten, but another choice of orbitals often changes a share by 10 to 60% of itself, and typically moves a centre by 0.1 eV, or by 0.3 for an early metal's d and 0.7 for a metal's p."}, "notes": ["Our DFT code projects the states on free atoms' orbitals, made orthogonal by Löwdin's method, and our own script averages over energy, so counts and shares are approximate.", "A shell's centre is the mean energy of the middle 80% of its filled states, over all its element's atoms, and its marks are the means around their 10% and 90% points. Its count includes its share of the bonds, so a formally empty shell has one too.", "Energies are from the valence-band top, and states are counted down to −12 eV, or −17 for K 3p, Tl 6s, Tl 6p, Th 6d and S 3p. A shell may have gaps between its marks, so its centre is a mean and needn't be a level. Weight in a distant band can pull a mark far out, and the centre too.", "The shares of the highest filled and the lowest empty state are means over any states that are degenerate with them. Those within 0.3 eV can differ, since a flatter band nearby can outweigh that state.", "In reality the 5f states of Th are much changed by spin–orbit coupling and by correlation, which are left out, so their figures are only a rough guide.", "The rest of the states lies in shells that aren't named, such as most elements' outer s, or in no orbital, as between the atoms. Most metals' empty p shells aren't projected on, so their neighbours' counts and shares take in part of that weight.", "The d shell of Th is wide enough to take in part of the neighbours' states, so its weight in the filled states can be too high.", "The f shell of Th is empty in the free atom, so its count is mixed in from other states, and its weight in the filled states depends much on the projection.", "r²SCAN puts the empty f levels of Th too low, so their share of the lowest empty states can be too high.", "These states are calculated without spin–orbit coupling, which would split Th 5f, Th 6d and Tl 6p.", "The remaining notes are on the crystal's structure and ground state.", "The gap in r²SCAN+rVV10 is typically 20 to 30% too narrow, by our tests."], "structure": {"cell": {"a": 18.837, "b": 4.23, "c": 8.894, "beta": 103.03}, "sites": [["K", "2a", 0, 0, 0], ["K", "4i", 0.3482, 0, 0.6636], ["Tl", "2c", 0, 0, 0.5], ["Th", "4i", 0.3344, 0, 0.1702], ["S", "4i", 0.1761, 0, 0.63], ["S", "4i", 0.1769, 0, 0.0549], ["S", "4i", 0.4772, 0, 0.234]], "relaxed_in": "r²SCAN+rVV10", "starting_structure": "a calculated one from the Alexandria database"}, "values": {"filled_shells": {"K 3p": {"electrons_per_atom": 6.0, "centre_eV": -13.56, "lower_mark_eV": -13.9, "upper_mark_eV": -12.9}, "Tl 6s": {"electrons_per_atom": 1.9, "centre_eV": -3.79, "lower_mark_eV": -5.1, "upper_mark_eV": -0.3}, "Tl 6p": {"electrons_per_atom": 1.0, "centre_eV": null, "lower_mark_eV": null, "upper_mark_eV": -1.5}, "Th 6d": {"electrons_per_atom": 2.2, "centre_eV": null, "lower_mark_eV": null, "upper_mark_eV": -1.4}, "Th 5f": {"electrons_per_atom": 0.6, "centre_eV": -1.82, "lower_mark_eV": -4.6, "upper_mark_eV": -1.1}, "S 3p": {"electrons_per_atom": 4.8, "centre_eV": -2.15, "lower_mark_eV": -3.4, "upper_mark_eV": -1.1}}, "shares_within_0.3_eV_of_the_valence_band_top_percent": {"S 3p": 59, "Tl 6s": 23, "Th 6d": 10, "Th 5f": 3, "the rest": 4}, "shares_within_0.3_eV_of_the_conduction_band_bottom_percent": {"Th 6d": 61, "Th 5f": 12, "S 3p": 9, "Tl 6p": 1, "the rest": 17}, "shares_of_the_highest_filled_state_percent": {"S 3p": 61, "Tl 6s": 24, "Th 6d": 9, "Th 5f": 4, "the rest": 3}, "shares_of_the_lowest_empty_state_percent": {"Th 6d": 66, "S 3p": 8, "Th 5f": 5, "the rest": 21}}, "ground_state": {"method": "r²SCAN+rVV10", "program": "our DFT code", "energy_above_hull_meV_per_atom": 45, "magnetic_order": "none"}, "notes_on_the_results": {"notes": ["Part of Tl 6p lies far down, among the s bands, which pull its lower mark down to −11.5 eV, and can pull its centre too, which comes out at −3.59 eV, so neither is given as a value.", "Part of Th 6d lies far down, among the s bands, which pull its lower mark down to −11.9 eV, and can pull its centre too, which comes out at −3.88 eV, so neither is given as a value.", "The highest energy at which K 3p holds most of the states is −12.85 eV, and the next band begins 0.20 eV above that."]}, "run_times": {"this_property": ["Our DFT code, r²SCAN+rVV10 single point with density of states (12 atoms, 108 k-points, 1,372-point k-mesh for the density of states): 97 s on 16 vCPUs (Intel Xeon)."]}}